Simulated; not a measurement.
{"formula": "PdP3O9", "space_group": "P-1", "property": "electric field gradients and quadrupole couplings", "method": {"name": "r²SCAN", "program": "dft", "known_error": "In our tests on 74 crystals, none a known magnet or with a U, 83 quadrupole couplings lay typically 10% from the measured ones, but small ones can be far off, and in four salts with nearly degenerate d orbitals Fe's Mössbauer splittings were mostly 1.6 to 3 times too large."}, "notes": ["The gradients are for atoms at rest. Vzz is the tensor's principal value of largest size. A coupling is the size of eQVzz/h, for the isotope's tabulated quadrupole moment Q (Stone, IAEA, INDC(NDS)-0833, 2021). A site's number counts its element's sites in the structure's order.", "The gradients are those of the magnetic state, whose order, uneven filling of the orbitals or slight distortion can give a site a gradient or an asymmetry that the structure's symmetry forbids. Where it makes a site's atoms differ, the largest is given. An NQR line leaves out the hyperfine field of that order, which would split it.", "The remaining notes are on the crystal's structure and ground state.", "r²SCAN can choose the wrong magnetic order, or give one to a crystal that really has none."], "caution": "Some of these results are doubtful; see the notes after them.", "values": {"sites": {"Pd1": {"Vzz_1e21_V_per_m2": null}, "Pd2": {"Vzz_1e21_V_per_m2": null}, "P1": {"Vzz_1e21_V_per_m2": -6.42, "asymmetry": 0.6}, "P2": {"Vzz_1e21_V_per_m2": -6.82, "asymmetry": 0.51}, "P3": {"Vzz_1e21_V_per_m2": -6.76, "asymmetry": 0.62}, "O1": {"Vzz_1e21_V_per_m2": 10.7, "asymmetry": 0.81, "Vzz_axis": "at 27° to its shortest bond (to P)", "isotope": "17O", "quadrupole_coupling_size_MHz": 6.6, "highest_NQR_line_MHz": 1.8}, "O2": {"Vzz_1e21_V_per_m2": 11.6, "asymmetry": 0.68, "Vzz_axis": "at 26° to its shortest bond (to P)", "isotope": "17O", "quadrupole_coupling_size_MHz": 7.16, "highest_NQR_line_MHz": 2.0}, "O3": {"Vzz_1e21_V_per_m2": 10.6, "asymmetry": 0.84, "Vzz_axis": "at 31° to its shortest bond (to P)", "isotope": "17O", "quadrupole_coupling_size_MHz": 6.57, "highest_NQR_line_MHz": 1.78}, "O4": {"Vzz_1e21_V_per_m2": 11.2, "asymmetry": 0.68, "Vzz_axis": "at 27° to its shortest bond (to P)", "isotope": "17O", "quadrupole_coupling_size_MHz": 6.91, "highest_NQR_line_MHz": 1.93}, "O5": {"Vzz_1e21_V_per_m2": 8.77, "asymmetry": 0.51, "Vzz_axis": "at 16° to its shortest bond (to P)", "isotope": "17O", "quadrupole_coupling_size_MHz": 5.43, "highest_NQR_line_MHz": 1.56}, "O6": {"Vzz_1e21_V_per_m2": 8.88, "asymmetry": 0.51, "Vzz_axis": "at 15° to its shortest bond (to P)", "isotope": "17O", "quadrupole_coupling_size_MHz": 5.5, "highest_NQR_line_MHz": 1.58}, "O7": {"Vzz_1e21_V_per_m2": 13.8, "asymmetry": 0.4, "Vzz_axis": "at 23° to its shortest bond (to P)", "isotope": "17O", "quadrupole_coupling_size_MHz": 8.51, "highest_NQR_line_MHz": 2.48}, "O8": {"Vzz_1e21_V_per_m2": 14.1, "asymmetry": 0.39, "Vzz_axis": "at 21° to its shortest bond (to P)", "isotope": "17O", "quadrupole_coupling_size_MHz": 8.75, "highest_NQR_line_MHz": 2.55}, "O9": {"Vzz_1e21_V_per_m2": 13.9, "asymmetry": 0.44, "Vzz_axis": "at 23° to its shortest bond (to P)", "isotope": "17O", "quadrupole_coupling_size_MHz": 8.6, "highest_NQR_line_MHz": 2.49}}}, "structure": {"cell": {"a": 5.101, "b": 6.981, "c": 10.373, "alpha": 100.08, "beta": 92.05, "gamma": 91.64}, "sites": [["Pd", "1a", 0, 0, 0], ["Pd", "1g", 0, 0.5, 0.5], ["P", "2i", 0.2518, 0.3091, 0.2321], ["P", "2i", 0.4563, 0.0499, 0.8212], ["P", "2i", 0.4811, 0.33, 0.637], ["O", "2i", 0.1022, 0.2686, 0.1024], ["O", "2i", 0.1035, 0.2916, 0.3525], ["O", "2i", 0.1659, 0.0711, 0.842], ["O", "2i", 0.1902, 0.3652, 0.6297], ["O", "2i", 0.3566, 0.865, 0.0696], ["O", "2i", 0.365, 0.6779, 0.4821], ["O", "2i", 0.3872, 0.5176, 0.2419], ["O", "2i", 0.4895, 0.8672, 0.3092], ["O", "2i", 0.4984, 0.1746, 0.2295]], "relaxed_in": "r²SCAN", "starting_structure": "a guess, made by putting other elements into another crystal's structure, and relaxing or resizing it with learned potentials"}, "ground_state": {"method": "r²SCAN", "program": "dft", "energy_above_hull_meV_per_atom": 0, "magnetic_order": "ferromagnetic", "kind_of_order_is_decided_in_this_method": false}, "notes_on_the_results": {"notes": ["In 10²¹ V/m², Vzz comes out as −12.1 (asymmetry 0.30) at Pd1 and −12.3 (asymmetry 0.10) at Pd2. That isn't given as a value, since it's what is left of large parts that cancel, on which our codes have disagreed.", "By Löwdin's projections, O7's p orbital along the axis of Vzz holds 1.47 electrons, and the two across it 1.80 each on average; O8's p orbital along the axis of Vzz holds 1.47 electrons, and the two across it 1.81 each on average; O9's p orbital along the axis of Vzz holds 1.48 electrons, and the two across it 1.80 each on average. These counts move charge from anions to cations, so they compare only between sites with like neighbours, and to about 0.03 electron. In our tests such counts followed large changes of a gradient, but not always those of about 10%.", "Where the asymmetry is near 1, Vzz's sign and axis say little.", "The remaining notes are on the crystal's structure and ground state.", "The magnetic order is undecided, since the lowest states are too close to rank with confidence.", "Without a U, the gap in r²SCAN of a compound with moments on an open d shell can be several times too narrow."]}, "run_times": {"this_property": ["r²SCAN single point with electric field gradients (26 atoms, 120 k-points, spin-polarised): 34 s on 16 vCPUs (AMD EPYC).", "r²SCAN single point (26 atoms, 120 k-points, spin-polarised): 53 s on 16 vCPUs (AMD EPYC).", "Together these used 23 vCPU-minutes."]}}